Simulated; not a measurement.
{"formula": "NiCu2", "space_group": "Pnma", "property": "orbital make-up of the electronic states", "method": {"name": "r²SCAN, with Löwdin's projections of the states", "program": "our DFT code", "known_error": "In our tests on 61 crystals, our DFT code and VASP agreed within 0.05 eV on a centre and 1 point on a share nine times in ten, but another choice of orbitals often changes a share by 10 to 60% of itself, and typically moves a centre by 0.1 eV, or by 0.3 for an early metal's d and 0.7 for a metal's p."}, "notes": ["Our DFT code projects the states on free atoms' orbitals, made orthogonal by Löwdin's method, and our own script averages over energy, so counts and shares are approximate.", "A shell's centre is the mean energy of the middle 80% of its filled states, over all its element's atoms, and its marks are the means around their 10% and 90% points. Its count includes its share of the bonds, so a formally empty shell has one too.", "Energies are from the Fermi level, and states are counted down to −12 eV. A shell may have gaps between its marks, so its centre is a mean and needn't be a level. Weight in a distant band can pull a mark far out, and the centre too.", "Densities of states are of both spins, and are converged to about 5%, except beside narrow peaks and in dips. Those at the Fermi level are averaged over about 0.1 eV, so beside a steep edge they take in its tail.", "The rest of the states lies in shells that aren't named, such as most elements' outer s, or in no orbital, as between the atoms. Most metals' empty p shells aren't projected on, so their neighbours' counts and shares take in part of that weight."], "caution": "The crystal's structure or ground state is in some doubt; see the notes after the results.", "values": {"filled_shells": {"Ni 3d": {"electrons_per_atom": 9.0, "centre_eV": -1.35, "lower_mark_eV": -3.6, "upper_mark_eV": -0.3}, "Cu 3d": {"electrons_per_atom": 9.8, "centre_eV": -2.89, "lower_mark_eV": -4.4, "upper_mark_eV": -1.3}}, "states_at_the_fermi_level_per_eV_per_atom": 0.51, "mean_states_per_eV_per_atom_in_ranges_from_the_fermi_level": {"−1.5 to 0 eV": 1.92, "−0.3 to 0 eV": 1.1, "0 to 0.3 eV": 0.34, "0 to 1.5 eV": 0.32}, "shares_at_the_fermi_level_percent": {"Ni 3d": 63, "Cu 3d": 17, "the rest": 19}, "states_at_the_fermi_level_per_eV_per_atom_of_its_element": {"Ni 3d": 0.97, "Cu 3d": 0.13}}, "structure": {"cell": {"a": 4.988, "b": 3.553, "c": 7.47}, "sites": [["Ni", "4c", 0.1237, 0.25, 0.0811], ["Cu", "4c", 0.1229, 0.25, 0.7512], ["Cu", "4c", 0.1258, 0.25, 0.416]], "relaxed_in": "r²SCAN", "starting_structure": "a calculated one from the Alexandria database"}, "ground_state": {"method": "r²SCAN", "program": "our DFT code", "energy_above_hull_meV_per_atom": 39, "magnetic_order": "none"}, "notes_on_the_results": {"notes": ["Within 1.5 eV of the Fermi level the density of states, per eV and atom and averaged over about 0.1 eV, is highest (2.85) at −0.50 eV. Within 1.5 eV of the Fermi level it is lowest (0.24) at +1.35 eV.", "The remaining notes are on the crystal's structure and ground state.", "Another structure of this formula, one from Alexandria in space group P-3m1, lies 18 meV per atom below the crystal."]}, "run_times": {"this_property": ["Our DFT code, r²SCAN single point with density of states (12 atoms, 350 k-points, 2,223-point k-mesh for the density of states): 21 s on 16 vCPUs (AMD EPYC)."]}}